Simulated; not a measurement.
{"formula": "Ga2SnGeS6", "space_group": "Fdd2", "property": "relaxed structure and ground state", "method": {"name": "PBE+D3", "program": "dft", "in_general": "The crystal is relaxed with density functional theory in a plane-wave PAW code, using PBE+D3, with spin. That is PBE, a GGA functional, with the D3(BJ) correction for dispersion forces. DFT starts from a learned potential's guess (PET-MAD or PET-OMat) where that lies near the starting structure, and from the starting structure too where the guess goes far. A few collinear magnetic orders are tried wherever a moment survives, and the relaxation keeps the starting symmetry unless such an order lowers it. All this is at 0 K, for perfectly ordered crystals, without zero-point energy, spin–orbit coupling or a Hubbard U."}, "caution": "Some of these results are doubtful; see the notes after them.", "values": {"volume_Å3_per_atom": 23.57, "density_g_per_cm3": 3.69, "formation_energy_eV_per_atom": -0.531, "band_gap_eV": 1.39, "least_direct_gap_eV": 1.39, "magnetic_order": "none"}, "structure": {"cell": {"a": 7.227, "b": 45.151, "c": 11.559}, "sites": [["Ga", "16b", 0.0107, 0.185, 0], ["Ga", "16b", 0.0204, 0.1336, 0.2288], ["Sn", "16b", 0.0401, 0.3269, 0.1232], ["Ge", "8a", 0, 0, 0.3163], ["Ge", "8a", 0, 0, 0.8009], ["S", "16b", -0.0054, 0.0404, 0.2068], ["S", "16b", 0.0189, 0.3701, 0.9235], ["S", "16b", -0.0067, 0.144, 0.8907], ["S", "16b", 0.0097, 0.2545, 0.1813], ["S", "16b", 0.0174, 0.0393, 0.6836], ["S", "16b", 0.087, 0.1816, 0.1905]], "relaxed_in": "PBE+D3", "starting_structure": "a calculated one from the Materials Project", "before_relaxation": {"space_group": "Fdd2", "cell": {"a": 7.259, "b": 45.747, "c": 12.06}, "sites": [["Ga", "16b", 0.0099, 0.183, 0], ["Ga", "16b", 0.0344, 0.1339, 0.2278], ["Sn", "16b", 0.0325, 0.3236, 0.0823], ["Ge", "8a", 0, 0, 0.3041], ["Ge", "8a", 0, 0, 0.7956], ["S", "16b", 0.0023, 0.0402, 0.2004], ["S", "16b", 0.0024, 0.3684, 0.9187], ["S", "16b", 0.0046, 0.1435, 0.8942], ["S", "16b", 0.0065, 0.2548, 0.1655], ["S", "16b", 0.0135, 0.0392, 0.6837], ["S", "16b", 0.0911, 0.1813, 0.1804]]}}, "notes_on_the_results": {"notes": ["Relaxed Ga₂SnGeS₆: space group Fdd2, 40 atoms in the primitive cell, 23.57 Å³ per atom, 3.69 g/cm³", "Neighbours: Ga1 and Ga2 have 4 S at 2.25 to 2.32 Å [GaS₄ tetrahedron, angles 98 to 120°]. Sn has 8 S at 2.83 to 3.42 Å. Ge1 and Ge2 have 4 S at 2.22 to 2.31 Å [GeS₄ tetrahedron, angles 98 to 120°]. S1 and S5 have 1 Ge at 2.22 to 2.24 Å, 1 Ga at 2.28 to 2.32 Å (Ge–S–Ga 99 to 105°) and 1 Sn at 3.10 to 3.26 Å. S2 and S3 have 2 Ga at 2.25 to 2.28 Å (101 to 104° apart) and 2 Sn at 3.03 to 3.42 Å. S4 has 2 Ge at 2.31 Å (103° apart) and 1 Sn at 3.34 Å. S6 has 2 Ga at 2.26 and 2.28 Å (102° apart) and 1 Sn at 2.83 Å. The shortest Ga–Ge distance is 3.46 Å, Ga–Ga 3.49 Å, Ga–Sn 3.59 Å, Ge–Ge 3.62 Å and Sn–Ge 3.88 Å.", "DFT ends in this structure both from the starting structure and from a learned potential's guess.", "Formation energy: −0.531 eV per atom, from α-Ga (space group Cmce), white Sn (space group I4_1/amd; PBE+D3 puts this form 49 meV per atom lower than grey Sn), Ge (space group Fd-3m) and orthorhombic S₈ (space group Fddd).", "D3's coefficients for Sn aren't steady in this crystal. As its lengths go from 85% to 102%, their change moves D3's energy by 11.8 meV per atom, by the program s-dftd3. In our tests of HSE06+D3, crystals in which it moved by over 8 meV per atom typically came out 2% larger in volume than in r²SCAN+rVV10, and others 3% smaller. So this cell and its energy may be false.", "Magnetism: no moments survive from a start with parallel spins.", "Band gap (PBE+D3): 1.39 eV, direct, at Γ. The conduction bands are as low at the zone-boundary point k = (0, 1, 0), to within 0.01 eV. Here k is in the reciprocal axes of the conventional cell."], "on_the_method": {"caveats": ["D3's coefficients for Sn aren't steady in this crystal. As its lengths go from 85% to 102%, their change moves D3's energy by 11.8 meV per atom, by the program s-dftd3. In our tests of HSE06+D3, crystals in which it moved by over 8 meV per atom typically came out 2% larger in volume than in r²SCAN+rVV10, and others 3% smaller. So this cell and its energy may be false.", "D3's coefficients change steeply with this crystal's size, which may have given it a false cell, energy, modulus or magnetic order."]}}, "run_times": {"this_calculation": ["The learned potential PET-MAD, first guess at the structure, which DFT may not use (40 atoms): 12 s on 4 vCPUs (Intel Xeon).", "PBE+D3 single point, 2 runs (40 atoms, 15 k-points, spin-polarised): 2.2 to 2.4 min each on 4 vCPUs (Intel Xeon).", "PBE+D3 single point (40 atoms, 45 k-points): 18 s on 16 vCPUs (AMD EPYC).", "PBE+D3 relaxation, 2 runs (40 atoms, 15 k-points): 29 s (11 steps) and 44 s (8 steps) on 16 vCPUs.", "PBE+D3 single point with band energies, 3 runs (40 atoms, 15 k-points): from 14 s (bands at 7 k-points) to 35 s (bands at 36 k-points) on 16 vCPUs (Intel Xeon), summing to 69 s.", "s-dftd3, D3 dispersion energies at several volumes (40 atoms): 1 s on 4 vCPUs (AMD EPYC).", "Together these used 62 vCPU-minutes."]}}